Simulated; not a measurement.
{"formula": "Ag2SnTe3", "space_group": "Cc", "property": "band gap", "method": {"name": "HSE06, without phonons or spin–orbit coupling, but for the values that name the coupling", "program": "dft", "known_error": "In our tests on 80 compounds of Cu or Ag, HSE06 missed the measured gap by 0.35 eV on average, and was usually too narrow."}, "notes": ["The change that spin–orbit coupling makes to the gap is from HSE06 made self-consistent with it."], "caution": "Some of these results are doubtful; see the notes after them.", "values": {"band_gap_eV": 0.41, "gap_type": "direct", "valence_top_at": "Γ", "conduction_bottom_at": "Γ", "least_direct_gap_eV": 0.41, "band_gap_with_spin_orbit_eV": 0.2, "least_direct_gap_with_spin_orbit_eV": 0.2}, "measured": ["Measured on Ag2SnTe3 (phase not stated): band gap 0.08 eV (thermal gap, transport).", "Measured on Ag2SnTe3 (phase not stated): band gap 0.08 eV (electrical)."], "structure": {"cell": {"a": 7.773, "b": 13.669, "c": 7.814, "beta": 108.41}, "sites": [["Ag", "4a", 0, 0.0878, 0], ["Ag", "4a", 0.0363, 0.2592, 0.5285], ["Sn", "4a", 0.0391, 0.414, 0.034], ["Te", "4a", 0.3881, 0.0813, 0.1495], ["Te", "4a", 0.4082, 0.249, 0.6565], ["Te", "4a", 0.4105, 0.4144, 0.131]], "relaxed_in": "r²SCAN+rVV10", "starting_structure": "a calculated one from the Open Quantum Materials Database"}, "ground_state": {"method": "r²SCAN+rVV10", "program": "dft", "energy_above_hull_meV_per_atom": 39, "band_gap_eV": 0.1, "band_gap_with_spin_orbit_eV": 0.0, "magnetic_order": "none"}, "notes_on_the_results": {"notes": ["In so narrow a gap the coupling may have inverted the bands, which this calculation doesn't check."]}, "run_times": {"this_property": ["HSE06 single point with band energies, 6 runs (12 atoms): from 46 s (12 k-points, bands at 5 k-points) to 97 s (36 k-points, bands at 5 k-points) on 16 vCPUs (AMD EPYC), summing to 6.9 min.", "HSE06 single point, 3 runs (12 atoms): from 56 s (12 k-points) to 3.9 min (36 k-points) on 16 vCPUs (AMD EPYC), summing to 6.8 min.", "HSE06+SOC single point with band energies, 5 runs (12 atoms, 3×3×3 k-mesh): from 7.2 min (bands at 2 k-points) to 15 min (bands at 17 k-points) on 16 vCPUs (AMD EPYC), summing to 59 min.", "Together these used 19 vCPU-hours."]}}